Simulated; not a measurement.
{"formula": "Fe2Rh4Ir3", "space_group": "C2/m", "property": "Bader charges", "method": {"name": "r²SCAN, with Bader's analysis of the density", "program": "our DFT code", "known_error": "In our tests on over 100 crystals, our DFT code's and VASP's mean charges of an element differed by 0.01 e in the median, and by about 0.3 e at most, in perchlorates, where our DFT code's match a calculation with all the electrons."}, "notes": ["Sites are numbered by element in the order of the structure's list, and are given only where an element's atoms differ by 0.05 e or more.", "A Bader charge is not an oxidation state: in a salt it's usually smaller, and in an alloy it also counts how the atoms share the space.", "Our own script averages the atoms' charges, and gives any maximum of the density on a bond between two like atoms of a non-metal or metalloid to those atoms.", "Electrons between the atoms, as in an electride, count as an atom's unless the density has a maximum there.", "The values leave out spin–orbit coupling.", "The remaining notes are on the crystal's structure and ground state.", "r²SCAN puts the magnetic metals Cr, Fe and Co too low in energy beside many of their compounds, so one that has been made can seem unstable, most of all where that element is among its competing phases.", "r²SCAN can give a metal moments that are too large, or that the real one lacks, and can choose the wrong order."], "structure": {"cell": {"a": 8.477, "b": 3.794, "c": 8.031, "beta": 108.55}, "sites": [["Fe", "4i", 0.3346, 0, 0.7785], ["Rh", "4i", 0.0003, 0, 0.6708], ["Rh", "4i", 0.333, 0, 0.1108], ["Ir", "2a", 0, 0, 0], ["Ir", "4i", 0.3345, 0, 0.4481]], "relaxed_in": "r²SCAN", "starting_structure": "a calculated one from the Alexandria database"}, "values": {"mean_charges_e": {"Fe": 0.79, "Rh": -0.14, "Ir": -0.34}, "charges_of_unlike_sites_e": {"Rh1": -0.11, "Rh2": -0.18, "Ir1": -0.41, "Ir2": -0.3}, "mean_basin_volumes_Å3": {"Fe": 9.6, "Rh": 14.0, "Ir": 15.8}}, "ground_state": {"method": "r²SCAN", "program": "our DFT code", "energy_above_hull_meV_per_atom": 20, "magnetic_order": "antiferromagnetic"}, "run_times": {"this_property": ["Our DFT code, r²SCAN single point with Bader charges (9 atoms, 735 k-points, spin-polarised): 1.9 min on 16 vCPUs (AMD EPYC)."]}}